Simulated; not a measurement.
{"material": "amorphous Ti₆₇Si₁₃Y₁₃Ta₇ oxide", "family": "amorphous high-κ oxides", "design": {"base": "Ti", "second": "Ta", "second_percent": 7, "third": "Si", "third_percent": 13, "fourth": "Y", "fourth_percent": 13, "nitrogen": 0}, "nominal_atomic_percent": {"O": 66.33, "Si": 4.38, "Ta": 2.36, "Ti": 22.56, "Y": 4.38}, "method": "One cell of this glass, which learned potentials quenched from the melt and DFT then relaxed. One cell's values scatter about the glass's. Springs kept the hot anions from pairing. So fast a quench leaves more disorder than a real glass has, and the composition may really crystallise or unmix. VASP then calculated the cells in r²SCAN+rVV10 at one k-point, without spin. A cell counts as relaxed if no force is over 0.15 eV/Å. A learned potential proposes how the ions follow a strain or a field, and directions in which it slides are pinned. That can leave one cell's modulus a fifth too high. The moduli are Voigt's averages, an upper bound. Neighbours are counted within 1.32 times the cation's usual distance to its three nearest anions, and their means are over the cations. The mean bond length averages each kind of bond's median. The formation energy is from the elements' crystals and molecules, whose runs had their own cutoff and k-meshes, with no correction. The electrons' responses are plain r²SCAN's. The spectrum is of independent electrons on a finer mesh, with the empty bands raised by HSE06's shift. Tauc's line is fitted where α is 30,000 to 200,000 per cm, and no gap is given where it ends well below the cells' lowest transitions. The index is at 633 nm, from ε∞ in a finite field, with that spectrum's dispersion.", "check_against_measurements": {"summary": "Against measurements on dense films and bulk glasses of oxides and oxynitrides, this method's mean error, and its root-mean-square error in a change, were: density 1% low and 5% (45 cases); Young's modulus 18% low and 21% (29 cases); index 1% high and 3% (34 cases); dielectric constant κ 3% low and 37% (76 cases); Tauc gap 13% low and 23% (31 cases, and 1 with no value). Over amorphous materials of all sorts, they were 1% high and 2% for 50 bond lengths, and 1% high and 13% for 53 coordination numbers. No formation energy or thermal conductivity was compared.", "properties": {"density": {"bar": "met", "least_change_taken_as_resolved": "12%"}, "Young's modulus": {"bar": "missed, with an error in a change of 21% (23% among films), against a bar of 11% and 64% for predicting no change", "least_change_taken_as_resolved": "26%"}, "refractive index": {"bar": "missed, with an error in a change of 4.1% among films, against a bar of 3.5% and 19% for predicting no change", "least_change_taken_as_resolved": "7%"}, "dielectric constant κ": {"bar": "missed, with an error in a change of 37% (45% among films), against a bar of 15% and 90% for predicting no change", "least_change_taken_as_resolved": "57%"}, "Tauc gap": {"bar": "missed, with an error in a change of 23%, against a bar of 9% and 39% for predicting no change", "least_change_taken_as_resolved": "26%"}, "mean bond length": {"bar": "missed, with an error in a change of 2.7% among films, against a bar of 2% and 22% for predicting no change", "least_change_taken_as_resolved": "4%"}, "mean coordination number": {"bar": "missed, with an error in a change of 13% (15% among films), against a bar of 10% and 69% for predicting no change", "least_change_taken_as_resolved": "17%"}}}, "atoms_in_the_cell": {"O": 67, "Si": 4, "Ta": 3, "Ti": 22, "Y": 5}, "density_g_per_cm3": 4.552, "youngs_modulus_gpa": 122.125, "mean_coordination": 5.794, "mean_bond_length_angstrom": 2.009, "formation_energy_ev_per_atom": -3.312, "bulk_modulus_gpa": 103.362, "shear_modulus_gpa": 46.86, "failures": [], "structure_from_the_learned_potential": {"cubic_cell_side_angstrom": 10.558, "positions_angstrom": {"O": [[8.45, 1.71, 0.881], [9.795, 9.035, 6.275], [0.771, 3.669, 1.728], [5.5, 5.32, 0.819], [3.293, 8.615, 9.66], [3.445, 4.125, 10.161], [10.095, 6.353, 2.287], [0.616, 1.642, 3.241], [5.569, 0.045, 10.52], [9.954, 6.061, 8.045], [6.855, 0.593, 2.413], [3.802, 8.419, 4.172], [0.526, 4.507, 6.536], [7.073, 4.64, 3.446], [9.638, 1.101, 7.212], [0.777, 6.984, 5.543], [9.044, 3.185, 2.781], [9.444, 5.709, 4.51], [7.414, 1.986, 4.5], [2.028, 3.697, 4.709], [5.204, 9.968, 7.928], [7.093, 7.775, 5.105], [3.17, 2.137, 1.477], [1.788, 3.161, 8.426], [7.738, 0.384, 9.022], [7.657, 6.624, 1.796], [5.302, 6.534, 3.046], [2.852, 7.263, 1.66], [10.066, 9.891, 1.49], [2.971, 8.469, 6.687], [5.631, 8.025, 0.943], [9.996, 7.464, 0.067], [2.074, 10.25, 2.192], [8.368, 4.426, 0.805], [3.709, 2.636, 6.556], [2.949, 1.588, 4.168], [5.547, 7.152, 7.385], [1.792, 6.283, 9.479], [5.903, 3.81, 5.822], [5.326, 2.655, 3.349], [9.384, 0.102, 4.181], [4.242, 1.725, 9.204], [10.082, 8.277, 3.655], [0.081, 4.409, 9.996], [6.404, 1.785, 7.161], [2.64, 5.595, 7.352], [4.871, 0.261, 4.909], [7.552, 5.687, 6.938], [8.688, 3.601, 6.31], [3.193, 4.532, 2.347], [4.526, 10.11, 2.166], [10.416, 1.71, 10.002], [1.21, 1.665, 6.235], [0.993, 8.219, 8.044], [6.074, 2.953, 0.845], [1.564, 9.793, 4.651], [7.951, 9.253, 0.453], [9.877, 9.74, 9.077], [7.94, 3.456, 9.0], [7.072, 6.13, 9.468], [3.769, 5.85, 5.006], [1.584, 6.102, 3.592], [7.476, 10.072, 6.073], [5.542, 4.062, 8.547], [8.08, 8.079, 8.149], [1.892, 0.394, 8.836], [7.764, 8.902, 2.902]], "Si": [[7.0, 6.844, 8.017], [0.087, 6.733, 3.889], [6.03, 6.635, 1.591], [2.487, 2.346, 5.558]], "Ta": [[9.833, 3.128, 0.632], [7.122, 2.369, 2.487], [3.415, 10.216, 3.641]], "Ti": [[0.799, 1.53, 8.25], [1.166, 8.7, 6.169], [7.011, 3.466, 7.33], [5.694, 2.079, 5.045], [9.019, 8.205, 1.777], [2.15, 2.871, 2.767], [0.356, 10.392, 3.121], [6.256, 9.7, 1.359], [4.307, 3.721, 1.096], [5.88, 0.712, 8.745], [2.765, 7.603, 8.403], [9.405, 5.261, 6.399], [3.448, 6.806, 3.21], [8.677, 10.179, 7.494], [6.849, 4.42, 10.057], [9.027, 0.11, 10.478], [9.882, 7.809, 8.927], [8.55, 5.082, 2.664], [1.011, 4.961, 8.419], [8.392, 9.042, 4.771], [2.13, 5.437, 5.59], [3.792, 3.252, 8.476]], "Y": [[3.267, 10.547, 0.149], [1.37, 5.789, 0.996], [6.004, 5.809, 5.077], [9.7, 2.037, 5.034], [5.308, 8.952, 6.07]]}}, "structure_relaxed_by_dft": {"cubic_cell_side_angstrom": 10.556, "positions_angstrom": {"O": [[8.447, 1.719, 0.871], [9.778, 9.039, 6.269], [0.819, 3.615, 1.699], [5.504, 5.309, 0.804], [3.295, 8.622, 9.667], [3.382, 4.169, 10.183], [10.137, 6.318, 2.265], [0.629, 1.638, 3.251], [5.555, 0.049, 10.527], [9.94, 6.072, 8.024], [6.856, 0.596, 2.406], [3.819, 8.395, 4.198], [0.508, 4.499, 6.518], [7.083, 4.608, 3.421], [9.612, 1.131, 7.197], [0.77, 7.001, 5.533], [9.071, 3.197, 2.752], [9.427, 5.737, 4.495], [7.444, 1.993, 4.484], [2.039, 3.687, 4.707], [5.164, 10.009, 7.935], [7.09, 7.765, 5.115], [3.201, 2.121, 1.486], [1.769, 3.17, 8.428], [7.725, 0.39, 9.019], [7.666, 6.617, 1.799], [5.311, 6.526, 3.036], [2.848, 7.255, 1.695], [10.067, 9.894, 1.48], [2.961, 8.47, 6.699], [5.643, 8.019, 0.926], [9.925, 7.496, 0.061], [2.078, 10.258, 2.201], [8.366, 4.419, 0.795], [3.705, 2.649, 6.586], [2.964, 1.574, 4.184], [5.53, 7.157, 7.416], [1.744, 6.31, 9.488], [5.914, 3.79, 5.812], [5.338, 2.637, 3.357], [9.4, 0.105, 4.181], [4.234, 1.769, 9.242], [10.11, 8.279, 3.6], [0.071, 4.409, 9.984], [6.412, 1.779, 7.17], [2.605, 5.608, 7.36], [4.869, 0.246, 4.919], [7.541, 5.695, 6.945], [8.665, 3.614, 6.289], [3.216, 4.507, 2.354], [4.529, 10.078, 2.183], [10.408, 1.702, 9.986], [1.219, 1.649, 6.238], [0.981, 8.231, 8.037], [6.079, 2.95, 0.844], [1.579, 9.78, 4.65], [7.942, 9.28, 0.464], [9.857, 9.753, 9.051], [7.945, 3.453, 8.987], [7.074, 6.131, 9.483], [3.78, 5.824, 5.02], [1.595, 6.066, 3.617], [7.455, 10.078, 6.051], [5.534, 4.064, 8.562], [8.061, 8.092, 8.143], [1.907, 0.411, 8.836], [7.771, 8.892, 2.905]], "Si": [[6.989, 6.848, 8.033], [0.099, 6.731, 3.871], [6.035, 6.626, 1.574], [2.501, 2.341, 5.572]], "Ta": [[9.844, 3.121, 0.625], [7.139, 2.377, 2.481], [3.419, 10.195, 3.668]], "Ti": [[0.798, 1.531, 8.239], [1.162, 8.711, 6.184], [7.002, 3.464, 7.335], [5.723, 2.062, 5.042], [9.041, 8.207, 1.755], [2.162, 2.841, 2.784], [0.365, 10.37, 3.115], [6.243, 9.697, 1.374], [4.302, 3.695, 1.079], [5.861, 0.733, 8.77], [2.749, 7.604, 8.418], [9.383, 5.268, 6.38], [3.467, 6.796, 3.238], [8.66, 10.204, 7.475], [6.854, 4.416, 10.064], [9.015, 0.127, 10.469], [9.857, 7.829, 8.915], [8.564, 5.094, 2.641], [0.979, 4.981, 8.409], [8.373, 9.048, 4.756], [2.124, 5.432, 5.58], [3.77, 3.284, 8.495]], "Y": [[3.264, 10.556, 0.17], [1.467, 5.703, 0.998], [6.027, 5.787, 5.052], [9.724, 2.055, 5.023], [5.3, 8.94, 6.101]]}}, "run_times": ["melt and quench on the learned potential PET-MAD-S 1.6 (with VASP's single points, to correct its pressure), 6 runs (98 to 101 atoms): 7,977 to 9,023 s each on 4 vCPUs (AMD EPYC).", "r²SCAN+rVV10 relaxation in VASP, 6 runs (98 to 101 atoms): 485 to 1,483 s each on 16 vCPUs (AMD EPYC, Intel Xeon).", "r²SCAN response to a field in VASP, 4 runs (98 to 101 atoms): 1,050 to 2,161 s each on 16 vCPUs (AMD EPYC, Intel Xeon).", "r²SCAN+rVV10 force constants in VASP, 4 runs (98 to 101 atoms): 631 to 1,044 s each on 16 vCPUs (AMD EPYC, Intel Xeon).", "r²SCAN+rVV10 elastic constants in VASP, 6 runs (98 to 101 atoms): 964 to 1,559 s each on 16 vCPUs (AMD EPYC, Intel Xeon).", "HSE06 levels in VASP, 4 runs (98 to 101 atoms): 218 to 431 s each on 16 vCPUs (AMD EPYC, Intel Xeon).", "r²SCAN optical spectrum in VASP, 4 runs (98 to 101 atoms): 682 to 736 s each on 16 vCPUs (AMD EPYC)."]}